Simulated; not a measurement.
{"formula": "Li2CeO3", "space_group": "Cmmm", "property": "spin–orbit splittings at the band edges", "method": {"name": "r²SCAN with spin–orbit coupling", "program": "dft", "known_error": "In our tests on 11 semiconductors with no atom heavier than tellurium, r²SCAN's split-off energies were typically 5% under the measured ones (in Carrier and Wei, arXiv:cond-mat/0403409), while its gaps are usually too narrow, and its spin splittings have had only one test against measurement (Sakano et al., arXiv:1205.3005)."}, "notes": ["The bands, and so the gap, were made self-consistent with spin–orbit coupling, with no atom moved.", "The crystal has an inversion, which with time reversal keeps every level twofold, so no band's spins are split.", "Coordinates of k are in the reciprocal axes of the conventional cell.", "The remaining notes are on the crystal's structure and ground state.", "The gap in r²SCAN is typically 20 to 30% too narrow, by our tests."], "caution": "The crystal's structure or ground state is in some doubt; see the notes after the results.", "values": {"r²SCAN_gap_without_the_coupling_eV": 2.65, "r²SCAN_gap_with_the_coupling_eV": 2.53, "valence_top_at": "zone-boundary point k = (0, 0, 0.5)", "conduction_bottom_at": "near k = (0.56, 0, 0)", "valence_spin_splitting_meV": 0, "valence_spin_splitting_coefficient_α_eV_Å": 0, "conduction_spin_splitting_meV": 0, "conduction_spin_splitting_coefficient_α_eV_Å": 0}, "structure": {"cell": {"a": 4.483, "b": 9.512, "c": 3.537}, "sites": [["Li", "4i", 0, 0.1558, 0], ["Ce", "2c", 0.5, 0, 0.5], ["O", "2d", 0, 0, 0.5], ["O", "4i", 0, 0.3549, 0]], "relaxed_in": "r²SCAN", "starting_structure": "a calculated one from the Materials Project"}, "ground_state": {"method": "r²SCAN", "program": "dft", "energy_above_hull_meV_per_atom": 35, "magnetic_order": "none"}, "notes_on_the_results": {"notes": ["Without the coupling, neither edge is a threefold level that lies clear of the other bands, so no split-off energy is given.", "The remaining notes are on the crystal's structure and ground state.", "Learned potentials relaxed some other structures of this formula and put them higher, and DFT didn't calculate them, so one may still be lower."]}, "run_times": {"this_property": ["r²SCAN+SOC single point with band energies (6 atoms, 120 k-points, with a search for the band edges over many further k-points): 6 s on 16 vCPUs (Intel Xeon)."]}}